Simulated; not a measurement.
{"formula": "Cs2Hg3I8", "space_group": "Cm", "property": "relaxed structure and ground state", "method": {"name": "revPBE", "program": "dft", "in_general": "The crystal is relaxed with density functional theory in a plane-wave PAW code, using revPBE, a GGA functional, with spin. DFT starts from a learned potential's guess (PET-MAD or PET-OMat) where that lies near the starting structure, and from the starting structure too where the guess goes far. A few collinear magnetic orders are tried wherever a moment survives, and the relaxation keeps the starting symmetry unless such an order lowers it. All this is at 0 K, for perfectly ordered crystals, without zero-point energy, spin–orbit coupling, a Hubbard U or long-range dispersion forces.", "caveats": ["Spin–orbit coupling, which is left out, may narrow this gap. In our tests on 207 iodides, pooled over methods from PBE and r²SCAN to hybrids and G₀W₀, it took 0.2 eV off the gap in the median, and up to 0.5."]}, "values": {"volume_Å3_per_atom": 62.66, "density_g_per_cm3": 3.84, "formation_energy_eV_per_atom": -0.711, "band_gap_eV": 1.98, "least_direct_gap_eV": 1.98, "magnetic_order": "none"}, "structure": {"cell": {"a": 8.064, "b": 23.773, "c": 9.072, "beta": 110.48}, "sites": [["Cs", "4b", 0, 0.141, 0], ["Hg", "2a", 0.1105, 0, 0.4863], ["Hg", "4b", 0.3236, 0.1904, 0.6328], ["I", "2a", 0.1426, 0, 0.7961], ["I", "2a", 0.8557, 0, 0.1918], ["I", "4b", -0.019, 0.3143, 0.962], ["I", "4b", 0.4317, 0.2971, 0.5263], ["I", "4b", 0.3644, 0.0975, 0.4507]], "relaxed_in": "revPBE", "starting_structure": "a calculated one from the Materials Project", "before_relaxation": {"space_group": "Cm", "cell": {"a": 7.494, "b": 22.362, "c": 7.89, "beta": 109.2}, "sites": [["Cs", "4b", 0, 0.1328, 0], ["Hg", "2a", 0.2146, 0, 0.5385], ["Hg", "4b", 0.3611, 0.1924, 0.6295], ["I", "2a", 0.3013, 0, 0.9017], ["I", "2a", 0.8767, 0, 0.2675], ["I", "4b", 0.0023, 0.3075, 0.9974], ["I", "4b", 0.451, 0.306, 0.4931], ["I", "4b", 0.4538, 0.0957, 0.4472]]}}, "notes_on_the_results": {"notes": ["Relaxed Cs₂Hg₃I₈: space group Cm, 13 atoms in the primitive cell, 62.66 Å³ per atom, 3.84 g/cm³", "Neighbours: Cs has 7 I at 4.13 to 4.39 Å [1 more I at 5.21 Å]. Hg1 has 4 I (1 at 2.73, 1 at 2.74 and 2 at 3.18 Å, the nearest two 141° apart) [HgI₄, with angles of 93, 101, 106 and 141°]. Hg2 has 4 I at 2.81 to 2.98 Å [HgI₄ tetrahedron, angles 102 to 119°]. I1 and I2 have 1 Hg at 2.73 to 2.74 Å and 2 Cs at 4.13 to 4.18 Å. I3 has 1 Hg at 2.81 Å and 3 Cs (1 at 4.13, 1 at 4.15 and 1 at 4.21 Å). I4 and I5 have 2 Hg at 2.84 to 3.18 Å (107 to 112° apart) and 1 Cs at 4.24 to 4.39 Å.", "DFT ends in this structure from a learned potential's guess, which lay near the starting structure.", "Formation energy: −0.711 eV per atom, from bcc Cs (space group Im-3m), fcc Hg (space group Fm-3m; revPBE puts this form 1 meV per atom lower than α-Hg) and solid I₂ (space group Cmce).", "Magnetism: no moments survive from a start with parallel spins.", "Band gap (revPBE): 1.98 eV, direct, at Γ. Spin–orbit coupling, which is left out, may narrow this gap. In our tests on 207 iodides, pooled over methods from PBE and r²SCAN to hybrids and G₀W₀, it took 0.2 eV off the gap in the median, and up to 0.5."]}, "run_times": {"this_calculation": ["revPBE single point (13 atoms, 15 k-points, spin-polarised): 20 s on 4 vCPUs (AMD EPYC).", "revPBE relaxation, 2 runs (13 atoms): 22 s (12 k-points, 2 steps) and 93 s (15 k-points, 11 steps) on 4 vCPUs (AMD EPYC).", "revPBE relaxation (13 atoms, 48 k-points, 2 steps): 13 s on 16 vCPUs (AMD EPYC).", "revPBE single point with band energies (13 atoms, 12 k-points, bands at 62 k-points): 19 s on 16 vCPUs (AMD EPYC).", "revPBE single point with band energies (13 atoms, 12 k-points, bands at 5 k-points): 19 s on 4 vCPUs (AMD EPYC).", "Together these used 19 vCPU-minutes."]}}